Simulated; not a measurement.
{"material": "amorphous SiO₂/largely crystalline HfO₂ with an oxide layer of 50% Be and 50% V", "family": "dipole layers between amorphous silica and largely crystalline hafnia", "design": {"dopant": "V", "codopant": "Be", "share": 50}, "added_cations_1e14_per_cm2": {"Be": 3.63, "V": 3.63}, "method": "Learned potentials made this structure. NEP89 quenched the two films, and PET-MAD relaxed them, and then, with every mass set to 25 u, melted the middle of the stack at 5000 K, held it at 3200 K for 4.5 ps, cooled it to 1400 K in 9 ps and then to 100 K, and relaxed it. r²SCAN at 500 eV (PAW, Γ point, dipole correction) then relaxed it for up to 12 steps, towards 0.12 eV/Å. Atoms tagged 0 stayed where the potentials put them, and those tagged 2 moved as one body. The undoped stacks' and crystalline oxides' values were calculated beforehand in the DFT code, with the same PAW files. A threshold shift is the vacuum step of a blank, which is the same stack with a layer of HfO₂, less this stack's.", "check_against_measurements": "This method missed its check: for six elements, differences between mean shifts were 0.32 V off, where 0.25 was allowed and predicting no change gives 0.44. That supports a large change's direction, and not its size. The other quantities are unchecked. No measured shift was compared for Be. No measured shift was compared for V.", "limits": "There is no silicon channel, gate metal or fixed charge, and the layer was put at the interface by hand. The potentials have no explicit long-range electrostatics. PET-MAD's energies favour large dipoles more than r²SCAN's do, so it probably exaggerates differences between layers. The slab's free faces can set its gap. The melt's height is fixed by an assumed volume for each oxide, which the added thickness mostly repeats.", "note": "This is one small glass. Its step scatters from glass to glass by 0.6 to 1.2 V, depending on the layer, so only the mean of many is a prediction. A state's shares are as the DFT code divides it among the atoms, and another division would give other shares.", "zero_of_the_shifts": "The blank only adds HfO₂ to HfO₂, which should shift nothing, yet its vacuum step lies 0.26 ± 0.05 V from that of the stack with no layer, for an unknown cause. So the zero of these shifts is unsure by about that much, and those from the blank were mostly more negative than the measured ones.", "threshold_shift_of_all_cells_V": {"mean": 0.004, "standard_error": 0.084, "cells": 123, "mean_from_the_stack_with_no_layer": 0.261}, "r2SCAN": {"vacuum_step_hafnia_less_silica_eV": -2.145, "slab_gap_eV": 1.589, "highest_filled_state_shares": {"Si": 0.03, "O": 0.94, "Hf": 0.01, "Be": 0.02, "V": 0.0}, "lowest_empty_state_shares": {"Si": 0.0, "O": 0.26, "Hf": 0.03, "Be": 0.0, "V": 0.71}, "threshold_shift_V": 0.772, "largest_force_left_eV_per_angstrom": 0.146, "dopants": {"Be": {"effective_coordination_number": 3.07, "oxygen_bond_angstrom": 1.568, "share_of_its_oxygens_on_Si": 0.36, "share_of_its_oxygens_on_Hf": 0.45}, "V": {"effective_coordination_number": 3.99, "oxygen_bond_angstrom": 1.744, "share_of_its_oxygens_on_Si": 0.12, "share_of_its_oxygens_on_Hf": 0.76}}, "Si_O_Si_bridges": 41, "oxygens_on_one_Si": 14, "O_O_bonds": 0}, "structure_from_the_learned_potentials": {"cell_angstrom": [10.5, 10.5, 29.0], "elements": "Si Si Si O Si O Si O O O O Si Si Si Si O O Si O Si Si O O Si O Si O O Si O O Si O Si O Si Si O Si Si Si O O O O O O O O Si O O O O Si O O O O O O O O O O O O O O O O O O Hf Hf O O O O O O O O O Hf O O O O O O O O Hf O O O Hf O Hf O O Hf O Hf Hf Hf O O O Hf O O Hf Hf O O Hf O O Hf Hf O O O Hf Hf O O Hf Hf O Hf O O O O Hf Hf O O Hf O O Be O O O O O O Be V O V V O O O V Be O O O Be O", "tags": "1011110001110111010111011010011010000100011100000101010010010000010101112111121121112221222121112212112211222222221122221121211112112121121212211111111111111111111111", "positions_angstrom": [[4.712, 9.585, 12.33], [4.583, 10.281, 6.325], [4.448, 7.244, 10.636], [0.929, 0.778, 11.503], [8.454, 6.911, 12.295], [8.228, 3.928, 10.308], [7.96, 3.932, 8.711], [3.571, 0.845, 5.567], [2.392, 4.998, 7.829], [1.33, 5.638, 14.976], [5.792, 6.758, 9.886], [3.256, 5.171, 11.96], [2.43, 1.911, 6.084], [4.983, 8.699, 15.033], [4.524, 3.102, 10.643], [2.886, 0.511, 9.86], [4.439, 0.126, 7.928], [3.521, 5.043, 19.016], [9.932, 1.533, 7.583], [7.433, 3.996, 11.737], [10.048, 0.0, 11.02], [4.559, 8.802, 10.904], [4.771, 2.489, 9.106], [2.573, 0.848, 11.401], [3.587, 4.421, 10.573], [3.667, 1.329, 8.73], [3.27, 10.378, 12.467], [2.744, 3.464, 5.656], [8.448, 7.494, 6.882], [7.51, 8.188, 12.421], [6.095, 10.406, 12.291], [3.612, 7.319, 6.612], [3.145, 6.788, 9.825], [7.721, 10.218, 6.143], [0.664, 5.128, 5.963], [2.115, 6.365, 8.661], [6.062, 6.389, 8.35], [7.903, 2.929, 12.824], [2.249, 4.91, 6.204], [8.604, 1.15, 8.437], [9.87, 1.815, 5.98], [3.494, 2.203, 11.564], [10.425, 9.069, 10.311], [9.078, 6.898, 10.768], [9.361, 3.34, 5.642], [0.924, 1.578, 5.515], [7.606, 2.42, 8.252], [9.434, 7.773, 8.16], [8.337, 8.736, 5.841], [10.019, 7.595, 9.674], [4.711, 6.505, 7.49], [3.663, 2.82, 15.899], [7.852, 10.403, 7.756], [9.08, 10.382, 12.372], [9.651, 4.77, 6.386], [9.295, 4.494, 7.958], [0.703, 6.513, 9.401], [6.132, 10.405, 5.798], [3.072, 6.178, 5.556], [4.831, 5.202, 19.966], [4.128, 8.732, 6.026], [7.008, 7.414, 7.576], [8.808, 6.131, 6.051], [6.715, 4.896, 8.34], [2.352, 7.602, 7.622], [10.087, 5.346, 19.891], [8.712, 0.802, 5.4], [5.307, 5.048, 15.494], [2.51, 1.845, 7.711], [9.127, 0.824, 9.941], [1.601, 5.114, 12.217], [7.601, 5.498, 12.347], [8.564, 1.722, 23.526], [1.145, 6.767, 19.143], [5.714, 0.011, 19.4], [6.533, 4.202, 17.458], [8.582, 5.955, 15.791], [8.534, 3.472, 21.572], [2.075, 1.793, 19.484], [3.486, 10.398, 18.577], [0.879, 8.708, 23.6], [4.982, 8.594, 19.972], [7.382, 4.866, 19.806], [6.305, 2.556, 15.132], [4.688, 5.21, 22.056], [8.568, 8.714, 23.536], [8.531, 10.461, 21.58], [2.187, 8.483, 19.168], [5.808, 3.463, 21.76], [3.318, 1.714, 23.538], [8.537, 6.972, 21.571], [5.713, 9.716, 17.619], [0.564, 6.966, 21.771], [3.333, 1.793, 17.842], [0.671, 8.704, 15.756], [7.415, 9.116, 19.632], [3.32, 8.705, 23.526], [7.278, 6.963, 23.153], [9.322, 3.718, 18.07], [9.944, 5.218, 22.058], [6.296, 7.805, 15.412], [4.197, 6.452, 12.039], [7.272, 3.467, 23.152], [3.285, 6.943, 21.578], [8.895, 0.005, 19.127], [4.005, 8.362, 18.0], [9.944, 8.713, 22.069], [3.278, 10.467, 21.582], [3.279, 3.454, 21.573], [3.318, 5.201, 23.532], [9.945, 1.715, 22.065], [0.877, 1.716, 23.595], [0.875, 5.216, 23.59], [7.276, 10.465, 23.16], [6.686, 7.275, 19.713], [0.275, 6.586, 17.497], [0.556, 3.465, 21.774], [2.029, 10.461, 23.17], [6.129, 8.711, 23.584], [0.557, 10.463, 21.786], [6.094, 3.197, 19.226], [10.272, 6.836, 15.361], [6.123, 5.214, 23.582], [2.216, 0.796, 16.149], [8.565, 5.222, 23.523], [0.654, 3.178, 19.052], [1.524, 10.301, 19.704], [0.389, 0.019, 17.938], [4.754, 1.79, 19.938], [2.027, 6.957, 23.163], [6.76, 6.224, 16.438], [10.089, 1.564, 19.907], [4.687, 1.715, 22.062], [10.256, 9.006, 19.932], [6.125, 1.72, 23.585], [7.253, 1.431, 19.429], [5.645, 7.02, 18.036], [4.696, 8.709, 22.06], [6.681, 0.591, 16.233], [5.803, 10.464, 21.776], [5.494, 1.858, 17.498], [2.028, 3.461, 23.161], [5.81, 6.96, 21.762], [1.973, 4.773, 19.546], [9.175, 0.429, 13.864], [10.325, 0.552, 14.955], [1.518, 2.921, 17.288], [3.108, 6.419, 18.261], [1.385, 2.96, 14.405], [7.863, 0.82, 14.515], [3.545, 4.447, 13.457], [7.322, 2.141, 13.928], [0.725, 10.35, 16.164], [3.783, 8.319, 16.073], [8.73, 5.13, 18.795], [5.272, 3.498, 16.131], [8.304, 0.041, 17.268], [5.879, 3.552, 11.36], [4.569, 8.48, 13.508], [1.853, 4.472, 13.859], [2.006, 2.453, 15.767], [4.075, 3.744, 18.216], [8.103, 6.672, 18.233], [5.333, 10.272, 15.124], [7.447, 9.676, 12.347], [9.616, 6.98, 13.477]]}, "structure_after_r2SCAN": {"cell_angstrom": [10.5, 10.5, 29.0], "elements": "Si Si Si O Si O Si O O O O Si Si Si Si O O Si O Si Si O O Si O Si O O Si O O Si O Si O Si Si O Si Si Si O O O O O O O O Si O O O O Si O O O O O O O O O O O O O O O O O O Hf Hf O O O O O O O O O Hf O O O O O O O O Hf O O O Hf O Hf O O Hf O Hf Hf Hf O O O Hf O O Hf Hf O O Hf O O Hf Hf O O O Hf Hf O O Hf Hf O Hf O O O O Hf Hf O O Hf O O Be O O O O O O Be V O V V O O O V Be O O O Be O", "tags": "1011110001110111010111011010011010000100011100000101010010010000010101112111121121112221222121112212112211222222221122221121211112112121121212211111111111111111111111", "positions_angstrom": [[4.736, 9.573, 12.236], [4.583, 10.281, 6.325], [4.443, 7.212, 10.631], [0.939, 0.757, 11.506], [8.408, 6.894, 12.274], [8.234, 3.94, 10.303], [7.96, 3.932, 8.711], [3.571, 0.845, 5.567], [2.392, 4.998, 7.829], [1.266, 5.497, 14.996], [5.791, 6.718, 9.898], [3.199, 5.147, 11.931], [2.43, 1.911, 6.084], [5.025, 8.597, 14.891], [4.52, 3.086, 10.64], [2.886, 0.508, 9.857], [4.439, 0.126, 7.928], [3.545, 4.98, 18.811], [9.932, 1.533, 7.583], [7.419, 3.997, 11.709], [10.068, -0.012, 10.984], [4.546, 8.783, 10.823], [4.771, 2.489, 9.106], [2.583, 0.832, 11.397], [3.546, 4.377, 10.566], [3.667, 1.329, 8.73], [3.292, 10.341, 12.435], [2.744, 3.464, 5.656], [8.448, 7.494, 6.882], [7.511, 8.196, 12.406], [6.108, 10.41, 12.172], [3.612, 7.319, 6.612], [3.142, 6.751, 9.828], [7.721, 10.218, 6.143], [0.664, 5.128, 5.963], [2.115, 6.365, 8.661], [6.062, 6.389, 8.35], [7.938, 2.937, 12.779], [2.249, 4.91, 6.204], [8.604, 1.15, 8.437], [9.87, 1.815, 5.98], [3.514, 2.176, 11.578], [10.445, 9.058, 10.288], [9.1, 6.896, 10.787], [9.361, 3.34, 5.642], [0.924, 1.578, 5.515], [7.606, 2.42, 8.252], [9.434, 7.773, 8.16], [8.337, 8.736, 5.841], [10.024, 7.586, 9.664], [4.711, 6.505, 7.49], [3.631, 2.696, 15.744], [7.852, 10.403, 7.756], [9.083, 10.339, 12.311], [9.651, 4.77, 6.386], [9.295, 4.494, 7.958], [0.707, 6.509, 9.409], [6.132, 10.405, 5.798], [3.072, 6.178, 5.556], [4.85, 5.132, 19.775], [4.128, 8.732, 6.026], [7.008, 7.414, 7.576], [8.808, 6.131, 6.051], [6.715, 4.896, 8.34], [2.352, 7.602, 7.622], [10.126, 5.23, 19.728], [8.712, 0.802, 5.4], [5.225, 4.993, 15.359], [2.51, 1.845, 7.711], [9.14, 0.825, 9.934], [1.542, 5.079, 12.187], [7.541, 5.502, 12.323], [8.548, 1.668, 23.327], [1.19, 6.677, 19.15], [5.719, -0.042, 19.211], [6.503, 4.08, 17.23], [8.631, 5.663, 15.941], [8.517, 3.419, 21.373], [2.075, 1.744, 19.352], [3.467, 10.338, 18.431], [0.863, 8.654, 23.401], [4.967, 8.538, 19.784], [7.543, 4.944, 19.373], [6.258, 2.505, 14.963], [4.672, 5.157, 21.857], [8.551, 8.661, 23.337], [8.515, 10.408, 21.381], [2.157, 8.423, 19.017], [5.792, 3.41, 21.561], [3.302, 1.661, 23.339], [8.52, 6.919, 21.372], [5.685, 9.616, 17.455], [0.547, 6.913, 21.572], [3.35, 1.74, 17.724], [0.66, 8.52, 15.766], [7.386, 9.084, 19.485], [3.303, 8.652, 23.327], [7.261, 6.91, 22.954], [9.406, 3.736, 17.798], [9.927, 5.165, 21.858], [6.34, 7.693, 15.257], [4.157, 6.412, 12.028], [7.256, 3.414, 22.953], [3.268, 6.89, 21.379], [8.88, -0.072, 18.966], [3.982, 8.303, 17.845], [9.928, 8.66, 21.87], [3.262, 10.414, 21.382], [3.263, 3.401, 21.374], [3.301, 5.148, 23.333], [9.928, 1.662, 21.866], [0.861, 1.663, 23.396], [0.858, 5.162, 23.391], [7.259, 10.412, 22.961], [6.711, 7.189, 19.493], [0.092, 6.397, 17.59], [0.54, 3.412, 21.575], [2.012, 10.408, 22.971], [6.112, 8.658, 23.385], [0.541, 10.41, 21.587], [6.197, 3.166, 19.042], [10.224, 6.693, 15.356], [6.106, 5.161, 23.383], [2.209, 0.657, 16.014], [8.548, 5.169, 23.324], [0.645, 3.126, 18.904], [1.526, 10.26, 19.545], [0.375, -0.049, 17.789], [4.776, 1.773, 19.741], [2.011, 6.904, 22.964], [6.722, 6.138, 16.341], [10.079, 1.514, 19.72], [4.671, 1.662, 21.863], [10.243, 8.94, 19.771], [6.109, 1.667, 23.386], [7.278, 1.403, 19.257], [5.572, 6.897, 17.874], [4.679, 8.656, 21.861], [6.663, 0.536, 16.083], [5.787, 10.411, 21.577], [5.49, 1.76, 17.357], [2.011, 3.408, 22.962], [5.793, 6.906, 21.562], [2.023, 4.686, 19.399], [9.172, 0.358, 13.788], [10.31, 0.385, 14.868], [1.516, 2.816, 17.148], [3.06, 6.368, 18.117], [1.332, 2.842, 14.293], [7.863, 0.78, 14.404], [3.46, 4.397, 13.429], [7.327, 2.105, 13.831], [0.745, 10.206, 16.057], [3.812, 8.213, 15.909], [8.974, 5.282, 18.34], [5.228, 3.44, 15.969], [8.266, -0.036, 17.128], [5.865, 3.561, 11.356], [4.638, 8.416, 13.362], [1.773, 4.38, 13.804], [2.003, 2.324, 15.647], [4.092, 3.713, 17.98], [8.063, 6.862, 17.992], [5.351, 10.175, 14.982], [7.461, 9.682, 12.273], [9.508, 6.88, 13.535]]}, "run_times": ["melt and quench of 2 cells with the learned potential PET-MAD, 64 runs (166 atoms): 1,975 to 5,824 s each on 4 vCPUs (AMD EPYC, Intel Xeon).", "r²SCAN relaxation, 127 runs (166 atoms): 112 to 1,187 s each on 16 vCPUs (AMD EPYC, Intel Xeon).", "HSE06 single point, 4 runs (166 atoms): 580 to 856 s each on 16 vCPUs (AMD EPYC, Intel Xeon)."]}